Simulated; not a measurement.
{"title": "Sb dissolved in Ru₂Al₃", "series": ["Guests in Ru₂Al₃, on the Al site", "Guests in Ru₂Al₃, on the Ru site", "Sb in intermetallic compounds, on a host atom's site"], "method": "Plane-wave PAW DFT in our DFT code, in a neutral periodic cell of the ideal crystal, of fixed size, at 0 K, with no zero-point energy or spin–orbit coupling. The learned potentials PET-MAD-S 1.6 and PET-OMat-S 1.0 proposed starting structures, and give none of the values. r²SCAN relaxed them with quicker settings: a 2×2×2 k-mesh, a smearing of 0.2 eV, coarser grids, larger cores for a host's late metals, and plane waves that fade out around 390 eV. r²SCAN's energies are single points at those structures, on a 5×5×5 mesh (interpolated from a coarser one) with that cutoff at 450 eV and a search for lower electronic and magnetic states, and are extrapolated from a smearing of 0.1 eV to none. PBEsol, RPBE and optB86b-vdW gave single points on the coarse mesh, with spin only where r²SCAN has moments and with those structures stretched to each one's own lattice, and take r²SCAN's correction for the mesh.", "definitions": "A solution energy is that of putting one guest atom in the crystal, and is positive where that costs energy. The guest comes from rhombohedral Sb. A removed host atom goes to a reservoir at either of two limits. Each is where the host meets that pure element (hexagonal close-packed Ru; face-centred cubic Al) or, if that comes first, where the other element's vacancies cost nothing. Each method has its own limits, which are named as in r²SCAN. These are outer bounds, which ignore antisites, the host's other compounds and any that the guest would form. A relaxation volume is by how much the defect would swell the crystal at a fixed shape (which the bulk modulus also assumes), from the cell's pressure. The strain energy is roughly what that swelling would take off the solution energy, and hasn't been taken off. A route's highest saddle includes the making of any vacancy, and so is its activation energy in equilibrium, along its easiest direction. Routes and sites that aren't listed aren't compared, and may be lower.", "known_errors": "These solution energies haven't been checked against measurements. In compounds, activation energies were on average 51% off the measured ones, and 9 of 10 were too high. That misses our mark for the values. In tests, a final mesh 1.6 times as dense moved 9 solution energies by 0.03 eV on average (0.9% of their size, and 0.06 eV at most). Cells of twice the size moved 15 solution energies by 0.05 eV on average (1.4% of their size, and 0.19 eV at most). VASP in our DFT code's place moved 9 solution energies by 0.01 eV on average (0.3% of their size, and 0.03 eV at most).", "doubts": ["Some of these results are doubtful; see the notes after them."], "host": {"name": "Ru₂Al₃", "structure": "Os₂Al₃ type", "space_group": "I4/mmm (139)", "r²SCAN lattice constants, Å": [3.077, 3.077, 14.287], "r²SCAN bulk modulus, GPa": 194, "supercell": "125 sites, at least 13.01 Å from their images", "formation energy, eV per atom": {"r²SCAN": -0.77, "PBEsol": -0.67, "RPBE": -0.67, "optB86b-vdW": -0.67}, "r²SCAN mean Bader charges, e": {"Ru": -2.96, "Al": 1.98}, "r²SCAN chemical potentials, in eV from the pure elements'": {"Ru-rich": {"Ru": 0.0, "Al": -1.28}, "Al-rich": {"Ru": -1.91, "Al": 0.0}}}, "sites": {"on the Ru site": {"solution energy, eV": {"against pure Ru": {"r²SCAN": 3.35, "PBEsol": 2.96, "RPBE": 3.16, "optB86b-vdW": 3.15}, "Ru-rich": {"r²SCAN": 3.35, "PBEsol": 2.96, "RPBE": 3.16, "optB86b-vdW": 3.15}, "Al-rich": {"r²SCAN": 1.43, "PBEsol": 1.28, "RPBE": 1.47, "optB86b-vdW": 1.48}}, "agreement": "r²SCAN, PBEsol, RPBE and optB86b-vdW put its value against pure Ru from 2.96 to 3.35 eV, a spread of 12% of r²SCAN's value.", "in r²SCAN": {"guest's nearest atoms' distances, Å": {"Al": [2.75, 2.75, 2.75, 2.75, 2.83, 2.83, 2.83, 2.83, 3.03], "Ru": [2.8, 3.01, 3.01, 3.02, 3.02]}, "guest's Bader charge, e": -1.12, "guest's Bader volume, Å³": 24.0, "guest's moment, μB": 0.0, "relaxation volume, Å³": 11.8, "those distances in the perfect crystal, Å": {"Al": [2.51, 2.51, 2.51, 2.51, 2.65, 2.65, 2.65, 2.65, 2.86], "Ru": [3.02, 3.08, 3.08, 3.08, 3.08]}, "guest's distance from the site, Å": 0.05, "largest move of a host atom, Å": 0.22, "strain energy of the fixed cell, eV": 0.05, "atoms around the guest (x y z from it, Å)": "Al 1.66 1.66 1.43; Al 1.66 -1.67 1.43; Al -1.67 1.66 1.42; Al -1.67 -1.66 1.42; Ru 0.00 0.00 -2.80; Al 1.68 1.68 -1.54; Al 1.68 -1.68 -1.54; Al -1.69 1.68 -1.54; Al -1.68 -1.68 -1.54; Ru 3.01 0.00 0.07; Ru 0.00 3.01 0.07; Ru 0.00 -3.02 0.07; Ru -3.02 0.00 0.07; Al 0.00 0.00 3.03"}}, "on the Al site": {"solution energy, eV": {"against pure Al": {"r²SCAN": 1.29, "PBEsol": 1.04, "RPBE": 1.29, "optB86b-vdW": 1.28}, "Ru-rich": {"r²SCAN": 0.01, "PBEsol": -0.08, "RPBE": 0.17, "optB86b-vdW": 0.16}, "Al-rich": {"r²SCAN": 1.29, "PBEsol": 1.04, "RPBE": 1.29, "optB86b-vdW": 1.28}}, "agreement": "r²SCAN, PBEsol, RPBE and optB86b-vdW put its value against pure Al from 1.04 to 1.29 eV, a spread of 19% of r²SCAN's value.", "in r²SCAN": {"guest's nearest atoms' distances, Å": {"Ru": [2.66, 2.66, 2.66, 2.66, 2.66, 2.66, 2.66, 2.66], "Al": [2.86, 2.86, 3.14, 3.14, 3.14, 3.14]}, "guest's Bader charge, e": 0.32, "guest's Bader volume, Å³": 16.0, "guest's moment, μB": 0.0, "relaxation volume, Å³": 6.2, "those distances in the perfect crystal, Å": {"Ru": [2.65, 2.65, 2.65, 2.65, 2.65, 2.65, 2.65, 2.65], "Al": [2.77, 2.77, 3.08, 3.08, 3.08, 3.08]}, "guest's distance from the site, Å": 0.0, "largest move of a host atom, Å": 0.09, "strain energy of the fixed cell, eV": 0.01, "atoms around the guest (x y z from it, Å)": "Ru 1.54 -1.54 1.53; Ru -1.54 1.54 1.53; Ru -1.54 -1.54 1.53; Ru 1.54 1.54 1.53; Ru -1.54 1.54 -1.53; Ru -1.54 -1.54 -1.53; Ru 1.54 -1.54 -1.53; Ru 1.54 1.54 -1.53; Al 0.00 0.00 2.86; Al 0.00 0.00 -2.86; Al -3.14 0.00 0.00; Al 0.00 -3.14 0.00; Al 3.14 0.00 0.00; Al 0.00 3.14 0.00", "each Wyckoff site's energy over the lowest, with the quicker settings, eV": [["2a", 0.0], ["4e", 0.27]]}}}, "compared": {"Ru-rich": {"lowest of these sites": {"r²SCAN": "Al site", "PBEsol": "Al site", "RPBE": "Al site", "optB86b-vdW": "Al site"}, "each route's highest saddle over the guest on its lowest site, eV": {"by Ru vacancies": {"r²SCAN": 8.99, "PBEsol": 8.41, "RPBE": 8.04, "optB86b-vdW": 8.23}, "by Al vacancies": {"r²SCAN": 3.05, "PBEsol": 2.98, "RPBE": 2.63, "optB86b-vdW": 2.76}}, "lowest of these routes": {"r²SCAN": "by Al vacancies", "PBEsol": "by Al vacancies", "RPBE": "by Al vacancies", "optB86b-vdW": "by Al vacancies"}}, "Al-rich": {"lowest of these sites": {"r²SCAN": "Al site", "PBEsol": "Al site", "RPBE": "Al site", "optB86b-vdW": "Al site"}, "each route's highest saddle over the guest on its lowest site, or in a pair with a vacancy where that lies lower, eV": {"by Ru vacancies": {"PBEsol": 3.94, "RPBE": 3.57, "optB86b-vdW": 3.77}, "by Al vacancies": {"PBEsol": 4.1, "RPBE": 3.77, "optB86b-vdW": 3.88}}, "such a pair's depth under the lowest site, with its vacancy paid for and with no clusters, eV": {"on Ru sites": {"r²SCAN": 0.07, "PBEsol": -0.12, "RPBE": 0.02, "optB86b-vdW": -0.08}}, "lowest of these routes": {"r²SCAN": "by Ru vacancies", "PBEsol": "by Ru vacancies", "RPBE": "by Ru vacancies", "optB86b-vdW": "by Ru vacancies"}}}, "notes_on_the_results": {"doubts": ["The route by Ru vacancies has doubts, which its own record lists.", "The route by Al vacancies has doubts, which its own record lists."]}, "run_times": ["r²SCAN relaxation of the perfect supercell, in our DFT code (125 atoms): 48 s on 16 vCPUs (AMD EPYC).", "r²SCAN single points at the full cutoff, on the fine mesh with a search for lower electronic states, and on the coarse mesh, in our DFT code, 3 runs (125 atoms): 29 to 33 s each on one H100.", "single points in PBEsol, RPBE, optB86b-vdW, in our DFT code, 3 runs (125 atoms): 10 to 17 s each on one H100.", "relaxations of a reference crystal or molecule in each functional, in our DFT code, 8 runs (1 to 6 atoms): 5 to 57 s each on 8 vCPUs (AMD EPYC).", "a search for single sites' forms with the learned potential PET-MAD-S 1.6, which only proposes structures, 2 runs (125 atoms): 76 to 104 s each on 4 vCPUs (Intel Xeon).", "r²SCAN relaxations of one site, in our DFT code, 2 runs (125 atoms): 62 to 126 s each on 8 vCPUs (AMD EPYC 9755)."]}